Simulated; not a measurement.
{"formula": "Sc2FeIrGa4", "space_group": "Amm2", "property": "magnetic ground state among collinear orders", "method": {"name": "r²SCAN", "program": "dft", "known_error": "On metals of V to Ni other than oxides and halides in our tests, it told rightly whether a magnet has a net moment or is an antiferromagnet in 82 of 96, made strong magnets' net moments 14% too large on average, and gave moments to 13 of 22 that have no magnetic order. Its competing phases and elements may have used any of our builds. Put on one zero, their energies agreed within 0.13 meV per atom in nine of ten, but about one magnetic run in fifty ended in another state."}, "notes": ["The moments are spins alone, and a site's is that within a sphere whose radius is about 0.4 of its atom's shortest bond.", "A label such as Sc1 counts that element's sites, in the structure's order.", "The values with spin–orbit coupling rest on a further run, with no atom moved and the spins started along c. All the others leave it out.", "r²SCAN puts the magnetic metals Cr, Fe and Co too low in energy beside many of their compounds, so one that has been made can seem unstable, most of all where that element is among its competing phases.", "Plain r²SCAN's moments in the antiferromagnetic metals that we tested were about right where the measured ones are large, but 1 to 2 μB too high where those are about 2 μB or less. Plain r²SCAN also gives moments, small or large, to many metals that have no magnetic order."], "caution": "Some of these results are doubtful; see the notes after them.", "values": {"magnetic_order": "antiferromagnetic", "kind_of_order_is_decided_in_this_method": true, "net_moment_μB_per_formula_unit": 0.0, "site_moments_μB": {"Sc1": [0.07, -0.07], "Fe": [2.54, -2.54]}, "with_spin_orbit": {"sizes_of_spin_moments_μB": {"Fe": 2.53}}, "without_it_on_the_same_k_points": {"sizes_of_spin_moments_μB": {"Fe": 2.54}}, "list_of_orders": [{"order": "the ground state's order (spins opposed in none of the Fe–Fe pairs at 4.11 Å, none at 5.32 Å and all at 6.50 Å)", "energy_meV_per_magnetic_atom": -17.8}, {"order": "parallel spins", "energy_meV_per_magnetic_atom": 0}, {"order": "spins opposed in none of the Fe–Fe pairs at 4.11 Å, all at 5.32 Å and all at 6.50 Å", "energy_meV_per_magnetic_atom": 7.2}, {"order": "spins opposed in all of the Fe–Fe pairs at 4.11 Å, half at 5.32 Å and none at 6.50 Å", "energy_meV_per_magnetic_atom": 7.9}]}, "structure": {"cell": {"a": 6.449, "b": 4.126, "c": 9.852}, "sites": [["Sc", "2a", 0, 0, 0], ["Sc", "2b", 0.5, 0, 0.1636], ["Fe", "2a", 0, 0, 0.2898], ["Ir", "2b", 0.5, 0, 0.8783], ["Ga", "4c", 0.1957, 0, 0.7128], ["Ga", "4c", 0.2968, 0, 0.4536]], "relaxed_in": "r²SCAN", "starting_structure": "a calculated one from the Open Quantum Materials Database"}, "ground_state": {"method": "r²SCAN", "program": "dft", "energy_above_hull_meV_per_atom": 104}, "notes_on_the_results": {"notes": ["By their coarse meshes of k-points, the list's energies can be several meV off.", "Spins are parallel out to 5.34 Å, and opposed in all of the Fe–Fe pairs at 6.45 Å and in all at 7.66 Å. The spins form alternating (100) layers, 6.4 Å apart.", "This is the lowest state found from seven collinear starts. The list's distances and energies, per Fe, are from rougher runs with fewer k-points, on the structure relaxed from parallel spins. With the two compared states relaxed and with the full k-points, this state lies 23 meV per Fe below parallel spins. The list leaves out further states, from +9.0 up."]}}